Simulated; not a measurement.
{"formula": "ZrNb3Sn2C2", "space_group": "P3m1", "property": "Mössbauer parameters", "of": {"nucleus": "119Sn"}, "method": {"name": "r²SCAN", "program": "dft", "known_error": "In our tests its isomer shifts missed 27 measured ones by 0.12 mm/s on average, and its splittings were typically a quarter off, and too large for tin(II)."}, "notes": ["The parameters are for atoms at rest. Velocities are for the γ ray of 23.87 keV. The splitting has the sign of eQVzz, for the excited level's tabulated quadrupole moment Q of −132 mb (Stone, IAEA, INDC(NDS)-0833, 2021). A site's number counts its element's sites in the structure's order.", "The isomer shift is against CaSnO₃ or SnO₂, from the density at the nucleus by a straight line that is fitted to the measured shifts of 27 sites. How well it ranks similar crystals hasn't been tested.", "Spin–orbit coupling is left out, which can move the gradients at and beside Sn. In our tests it moved some heavy elements' by next to nothing, and Bi's in Bi₂Se₃ by over half."], "values": {"sites": {"Sn1": {"isomer_shift_mm_per_s": 1.97, "quadrupole_splitting_mm_per_s": 2.17, "Vzz_1e21_V_per_m2": -26.1, "asymmetry": 0, "Vzz_axis": "along c"}, "Sn2": {"isomer_shift_mm_per_s": 2.0, "quadrupole_splitting_mm_per_s": 2.27, "Vzz_1e21_V_per_m2": -27.3, "asymmetry": 0, "Vzz_axis": "along c"}}, "mean_isomer_shift_mm_per_s": 1.99}, "structure": {"cell": {"a": 3.275, "c": 14.086}, "sites": [["Zr", "1a", 0, 0, 0], ["Nb", "1a", 0, 0, 0.3373], ["Nb", "1b", "1/3", "2/3", 0.4986], ["Nb", "1b", "1/3", "2/3", 0.8256], ["Sn", "1a", 0, 0, 0.6623], ["Sn", "1b", "1/3", "2/3", 0.1737], ["C", "1c", "2/3", "1/3", 0.4179], ["C", "1c", "2/3", "1/3", 0.9082]], "relaxed_in": "r²SCAN", "starting_structure": "a calculated one from the Open Quantum Materials Database"}, "ground_state": {"method": "r²SCAN", "program": "dft", "energy_above_hull_meV_per_atom": 8, "magnetic_order": "none"}, "notes_on_the_results": {"notes": ["By Löwdin's projections, Sn1's valence shell holds 1.37 s and 2.77 p electrons, of which the p orbital along the axis of Vzz holds 1.15 electrons, and the two across it 0.81 each on average; Sn2's valence shell holds 1.40 s and 2.81 p electrons, of which the p orbital along the axis of Vzz holds 1.17 electrons, and the two across it 0.82 each on average. These counts move charge from anions to cations, so they compare only between sites with like neighbours, and to about 0.03 electron. In our tests such counts followed large changes of a gradient, but not always those of about 10%. In a few test crystals an s electron was worth about +3.6 mm/s of shift, and a p electron −0.4."]}, "run_times": {"this_property": ["r²SCAN single point with electric field gradients, 2 runs (8 atoms): 13 s (1,805 k-points) and 22 s (3,528 k-points) on 16 vCPUs (AMD EPYC).", "r²SCAN single point (8 atoms, 900 k-points): 33 s on 4 vCPUs (AMD EPYC).", "Together these used 12 vCPU-minutes."]}}